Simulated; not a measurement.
{"formula": "V2Si2O7", "space_group": "P-1", "property": "band gap and magnetic moments under pressure", "method": {"name": "r²SCAN+U (U = 1 eV on V), from cells of slightly less and more volume with the shape and atoms relaxed, at 0 K", "program": "dft", "known_error": "In our tests of r²SCAN on nine mostly stiff crystals without moments, the gap's dE/d ln V was on average 1.0 eV from the measured one and its dE/dP 7 meV per GPa, though a soft crystal's error per GPa can be many times that, and those tests say nothing of a magnet's slopes."}, "notes": ["The remaining notes are on the crystal's structure and ground state.", "In our tests on oxides, the gap in r²SCAN with a U missed measured ones by 0.5 eV on average, and was about as often too wide as too narrow.", "r²SCAN+U can choose the wrong magnetic order, or give one to a crystal that really has none."], "caution": "The crystal's structure or ground state is in some doubt; see the notes after the results.", "structure": {"cell": {"a": 4.639, "b": 5.112, "c": 5.32, "alpha": 105.67, "beta": 96.41, "gamma": 97.98}, "sites": [["V", "2i", 0.4905, 0.3236, 0.6914], ["Si", "2i", 0.095, 0.7724, 0.7707], ["O", "1a", 0, 0, 0], ["O", "2i", 0.2252, 0.4027, 0.3922], ["O", "2i", 0.2888, 0.9319, 0.6031], ["O", "2i", 0.2901, 0.5921, 0.9131]], "relaxed_in": "r²SCAN+U (U = 1 eV on V)", "starting_structure": "a calculated one from the Alexandria database"}, "values": {"gap_slope_with_pressure_meV_per_GPa": -12.0, "gap_slope_with_log_volume_eV": 2.06, "least_direct_gap_slope_with_log_volume_eV": 2.02, "log_moment_slope_with_log_volume": 0.24, "hydrostatic_bulk_modulus_GPa": 171}, "ground_state": {"method": "r²SCAN+U", "program": "dft", "energy_above_hull_meV_per_atom": 44, "band_gap_eV": 1.67, "magnetic_order": "antiferromagnetic"}, "notes_on_the_results": {"notes": ["With 2% less and more volume (steps of 0.02 in ln V), and the shape and atoms relaxed, in the same magnetic order, the pressure changes by +3.57 and −3.26 GPa, which is a bulk modulus of 171 GPa. Each 1% of volume changes a by 0.26%, b by 0.28% and c by 0.53%, and the angles too.", "The r²SCAN+U gap changes by −42 meV when squeezed and by +41 meV when stretched, so dE/d ln V is 2.06 eV and dE/dP is −12.0 meV per GPa.", "The least direct gap changes by −41 meV when squeezed and by +40 meV when stretched, so its dE/d ln V is 2.02 eV and its dE/dP is −11.8 meV per GPa.", "The integral of the spin density's size, which is 0.38 μB per atom, changes by −0.48% when squeezed and by +0.48% when stretched, so d ln m/d ln V is 0.24.", "The remaining notes are on the crystal's structure and ground state.", "Learned potentials relaxed some other structures of this formula and put them higher, and DFT didn't calculate them, so one may still be lower."]}, "run_times": {"this_property": ["r²SCAN+U relaxation in a fixed cell, 9 runs (22 atoms, 168 k-points, spin-polarised): from 27 s (2 steps) to 69 s (6 steps) on 16 vCPUs (AMD EPYC), summing to 7.9 min.", "r²SCAN+U single point with band energies, 3 runs (22 atoms, 168 k-points, bands at 72 k-points, spin-polarised): 27 to 33 s each on 16 vCPUs (AMD EPYC), summing to 88 s.", "Together these used 2.5 vCPU-hours."]}}